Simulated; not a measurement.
{"formula": "Ba3CuSb2O9", "space_group": "Cc", "property": "electric field gradients and quadrupole couplings", "method": {"name": "r²SCAN+U (U = 3 eV on Cu)", "program": "dft", "known_error": "In our tests on 74 crystals, none a known magnet or with a U, 83 quadrupole couplings lay typically 10% from the measured ones, but small ones can be far off, and in four salts with nearly degenerate d orbitals Fe's Mössbauer splittings were mostly 1.6 to 3 times too large."}, "notes": ["The gradients are for atoms at rest. Vzz is the tensor's principal value of largest size. A coupling is the size of eQVzz/h, for the isotope's tabulated quadrupole moment Q (Stone, IAEA, INDC(NDS)-0833, 2021). A site's number counts its element's sites in the structure's order.", "Spin–orbit coupling is left out, which can move the gradients at and beside Sb. In our tests it moved some heavy elements' by next to nothing, and Bi's in Bi₂Se₃ by over half.", "The gradients are those of the magnetic state, whose order, uneven filling of the orbitals or slight distortion can give a site a gradient or an asymmetry that the structure's symmetry forbids. Where it makes a site's atoms differ, the largest is given. An NQR line leaves out the hyperfine field of that order, which would split it.", "The remaining notes are on the crystal's structure and ground state.", "In our tests on ten oxides and oxychlorides of divalent Cu, the gap in r²SCAN with a U missed measured ones by 0.4 eV on average, and was from 1.0 too narrow to 0.4 too wide.", "r²SCAN+U can choose the wrong magnetic order, or give one to a crystal that really has none.", "With a U, an order of the d orbitals can distort a crystal far more than it really does."], "caution": "Some of these results are doubtful; see the notes after them.", "structure": {"cell": {"a": 5.822, "b": 10.03, "c": 14.442, "beta": 91.73}, "sites": [["Ba", "4a", 0, 0.0036, 0], ["Ba", "4a", 0.0058, 0.3295, 0.8657], ["Ba", "4a", 0.0111, 0.3407, 0.1706], ["Cu", "4a", 0.006, 0.3374, 0.4057], ["Sb", "4a", 0.0001, 0.3251, 0.5944], ["Sb", "4a", 0.0145, 0.0079, 0.257], ["O", "4a", 0.0053, 0.1723, 0.3289], ["O", "4a", 0.0297, 0.1591, 0.6742], ["O", "4a", 0.2139, 0.2508, 0.5037], ["O", "4a", 0.2432, 0.2558, 0.0266], ["O", "4a", 0.248, 0.0728, 0.8393], ["O", "4a", 0.272, 0.4296, 0.3267], ["O", "4a", 0.2756, 0.412, 0.6633], ["O", "4a", 0.2766, 0.0868, 0.1819], ["O", "4a", 0.489, 0.0214, 0.009]], "relaxed_in": "r²SCAN+U (U = 3 eV on Cu)", "starting_structure": "a calculated one from the Materials Project"}, "values": {"sites": {"Ba1": {"Vzz_1e21_V_per_m2": 5.55, "asymmetry": 0.8, "isotope": "137Ba", "quadrupole_coupling_size_MHz": 31.7, "highest_NQR_line_MHz": 17.5}, "Ba2": {"Vzz_1e21_V_per_m2": 3.6, "asymmetry": 0.98, "isotope": "137Ba", "quadrupole_coupling_size_MHz": 20.6, "highest_NQR_line_MHz": 11.8}, "Ba3": {"Vzz_1e21_V_per_m2": -6.74, "asymmetry": 0.23, "isotope": "137Ba", "quadrupole_coupling_size_MHz": 38.4, "highest_NQR_line_MHz": 19.4}, "Cu": {"Vzz_1e21_V_per_m2": -20.1, "asymmetry": 0.12, "Vzz_axis": "towards a neighbouring O", "isotope": "63Cu", "quadrupole_coupling_size_MHz": 107, "highest_NQR_line_MHz": 53.6}, "Sb1": {"Vzz_1e21_V_per_m2": -5.4, "asymmetry": 0.62, "isotope": "121Sb", "quadrupole_coupling_size_MHz": 70.9, "highest_NQR_line_MHz": 20.0}, "Sb2": {"Vzz_1e21_V_per_m2": 5.87, "asymmetry": 0.81, "isotope": "121Sb", "quadrupole_coupling_size_MHz": 77.1, "highest_NQR_line_MHz": 21.0}, "O1": {"Vzz_1e21_V_per_m2": 11.9, "asymmetry": 0.05, "isotope": "17O", "quadrupole_coupling_size_MHz": 7.37, "highest_NQR_line_MHz": 2.21}, "O2": {"Vzz_1e21_V_per_m2": 13.6, "asymmetry": 0.07, "isotope": "17O", "quadrupole_coupling_size_MHz": 8.43, "highest_NQR_line_MHz": 2.53}, "O3": {"Vzz_1e21_V_per_m2": -7.54, "asymmetry": 0.78, "isotope": "17O", "quadrupole_coupling_size_MHz": 4.66, "highest_NQR_line_MHz": 1.28}, "O4": {"Vzz_1e21_V_per_m2": 9.13, "asymmetry": 0.04, "isotope": "17O", "quadrupole_coupling_size_MHz": 5.65, "highest_NQR_line_MHz": 1.7}, "O5": {"Vzz_1e21_V_per_m2": 11.7, "asymmetry": 0.05, "isotope": "17O", "quadrupole_coupling_size_MHz": 7.25, "highest_NQR_line_MHz": 2.17}, "O6": {"Vzz_1e21_V_per_m2": 10.7, "asymmetry": 0.02, "isotope": "17O", "quadrupole_coupling_size_MHz": 6.62, "highest_NQR_line_MHz": 1.99}, "O7": {"Vzz_1e21_V_per_m2": 13.8, "asymmetry": 0.03, "isotope": "17O", "quadrupole_coupling_size_MHz": 8.52, "highest_NQR_line_MHz": 2.56}, "O8": {"Vzz_1e21_V_per_m2": 13.7, "asymmetry": 0.05, "isotope": "17O", "quadrupole_coupling_size_MHz": 8.47, "highest_NQR_line_MHz": 2.54}, "O9": {"Vzz_1e21_V_per_m2": -7.54, "asymmetry": 0.85, "isotope": "17O", "quadrupole_coupling_size_MHz": 4.66, "highest_NQR_line_MHz": 1.26}}}, "ground_state": {"method": "r²SCAN+U", "program": "dft", "energy_above_hull_meV_per_atom": 0, "magnetic_order": "antiferromagnetic"}, "notes_on_the_results": {"notes": ["Among the atoms of Cu, Vzz lies along 2 different directions.", "By Löwdin's projections, Cu's d orbitals hold 9.28 electrons, and dxy + dx²−y² − (dxz + dyz)/2 − dz² is −0.64, with z along the axis of Vzz. These counts move charge from anions to cations, so they compare only between sites with like neighbours, and to about 0.03 electron. A positive imbalance makes Vzz more positive, but uneven p orbitals, which aren't counted, often outweigh it.", "Where the asymmetry is near 1, Vzz's sign and axis say little.", "The remaining notes are on the crystal's structure and ground state.", "The crystal's relaxation began in space group P6_3mc with 30 atoms in the primitive cell, and didn't keep that symmetry.", "The electrons with a U may settle in several states, and this is the lowest that a search found in this cell."]}, "run_times": {"this_property": ["r²SCAN+U single point with electric field gradients (60 atoms, 48 k-points, spin-polarised): 4.5 min on 16 vCPUs (AMD EPYC).", "r²SCAN+U single point (60 atoms, 48 k-points, spin-polarised): 6.6 min on 16 vCPUs (AMD EPYC).", "Together these used 3.0 vCPU-hours."]}}